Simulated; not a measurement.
{"formula": "Ca2Ir3InGa4", "space_group": "P-4m2", "property": "relaxed structure and formation energy", "method": {"name": "r²SCAN", "program": "our DFT code", "known_error": "On alloys and other crystals with few anions or none in our tests, it missed measured formation enthalpies by 0.05 eV per atom and volumes by 1.5% on average. Its competing phases and elements may have used any of our builds. Put on one zero, their energies agreed within 0.13 meV per atom in nine of ten, but about one magnetic run in fifty ended in another state."}, "notes": ["A learned potential took the relaxation's first steps, and DFT finished it. No distortion of lower symmetry was looked for, except any that an order of spins or orbitals brings, so the crystal may be unstable against one.", "The values with spin–orbit coupling rest on a further run, with no atom moved. All the others leave it out. In our tests on six compounds, our DFT code and VASP differed by 0.01 eV per atom on average in the coupling's effect on the formation energy.", "The hull is built from a list of measured and predicted phases of these elements, in the same method. Most of those were relaxed by a learned potential and then loosely by DFT, which in a few left the potential's cell as it was.", "In our tests the cohesive energies of 22 transition metals missed by 0.4 eV per atom on average, and a compound carries its elements' errors in proportion.", "The states at the Fermi level are averaged over about 0.1 eV.", "A label such as Ir1 counts that element's sites, in the structure's order.", "The formation energy is relative to fcc Ca, fcc Ir, tetragonal In and α-Ga.", "Our list of phases has no other structure of this formula, so none was compared."], "values": {"formation_energy_eV_per_atom": -0.564, "energy_above_hull_meV_per_atom": 74, "cohesive_energy_eV_per_atom": 4.49, "band_gap_eV": 0.0, "states_at_fermi_level_per_eV_per_atom": 0.4, "unenhanced_sommerfeld_coefficient_mJ_per_K2_per_mol_of_atoms": 0.95, "density_g_per_cm3": 9.2, "volume_Å3_per_atom": 18.96, "magnetic_order": "none", "formation_energy_with_spin_orbit_eV_per_atom": -0.548, "band_gap_with_spin_orbit_eV": 0.0, "states_at_fermi_level_with_spin_orbit_per_eV_per_atom": 0.41, "dimensions_of_bonding": 3, "is_polar": false, "nearest_neighbours_Å": {"Ir–Ga": 2.46, "In–Ga": 2.65, "Ca–Ir": 3.15}, "neighbours": {"Ca": "6 Ir (4 at 3.15 and 2 at 3.60 Å), 8 Ga (4 at 3.19 and 4 at 3.33 Å) and 2 In at 3.60 Å", "Ir1": "4 Ga at 2.65 Å, 4 In at 2.92 Å and 4 Ca at 3.60 Å", "Ir2": "5 Ga (1 at 2.46 and 4 at 2.51 Å) and 4 Ca at 3.15 Å", "In": "4 Ga at 2.65 Å, 4 Ir at 2.92 Å and 4 Ca at 3.60 Å", "Ga1 and Ga2": "4 Ir at 2.51 Å, 4 Ga at 2.92 Å and 4 Ca at 3.33 Å [distorted cuboctahedron]", "Ga3": "3 Ir (1 at 2.46 and 2 at 2.65 Å), 2 In at 2.65 Å and 4 Ca at 3.19 Å"}, "lowest_mixture_of_other_formulas": [{"formula": "CaIr2Ga2", "space_group": "P4/nmm", "share_of_atoms": 0.603, "formation_energy_eV_per_atom": -0.661, "structure_is_from": "OQMD"}, {"formula": "Ca2Ir3Ga9", "space_group": "Cmcm", "share_of_atoms": 0.247, "formation_energy_eV_per_atom": -0.627, "structure_is_by_analogy": true}, {"formula": "CaIn2", "space_group": "P6_3/mmc", "share_of_atoms": 0.115, "formation_energy_eV_per_atom": -0.594, "structure_is_from": "the Materials Project"}, {"formula": "CaIrIn4", "space_group": "Pmma", "share_of_atoms": 0.035, "formation_energy_eV_per_atom": -0.466, "structure_is_from": "the Materials Project"}], "energy_above_that_mixture_meV_per_atom": 74}, "structure": {"cell": {"a": 4.131, "c": 11.108}, "sites": [["Ca", "2g", 0, 0.5, 0.2653], ["Ir", "1a", 0, 0, 0], ["Ir", "2g", 0, 0.5, 0.6287], ["In", "1b", 0.5, 0.5, 0], ["Ga", "1c", 0.5, 0.5, 0.5], ["Ga", "1d", 0, 0, 0.5], ["Ga", "2g", 0, 0.5, 0.8498]], "relaxed_in": "r²SCAN", "before_relaxation": {"source": "a calculated one from the Alexandria database", "space_group": "P-4m2", "cell": {"a": 4.141, "c": 11.349}, "sites": [["Ca", "2g", 0, 0.5, 0.2663], ["Ir", "1a", 0, 0, 0], ["Ir", "2g", 0, 0.5, 0.6305], ["In", "1b", 0.5, 0.5, 0], ["Ga", "1c", 0.5, 0.5, 0.5], ["Ga", "1d", 0, 0, 0.5], ["Ga", "2g", 0, 0.5, 0.8491]]}}, "notes_on_the_results": {"notes": ["No lower state came from starting with parallel or opposed spins."]}, "run_times": {"relaxation_and_ground_state": ["The learned potential PET-MAD, first guess at the structure, which DFT may not use (10 atoms): 11 s on 4 vCPUs (AMD EPYC).", "Our DFT code, r²SCAN single point, 8 runs (10 atoms): from 11 s (196 k-points, light settings) to 26 s (196 k-points, spin-polarised, light settings) on 4 vCPUs, summing to 2.4 min.", "Our DFT code, r²SCAN single point, 3 runs (20 atoms, spin-polarised, light settings): from 20 s (100 k-points) to 27 s (128 k-points) on 16 vCPUs (AMD EPYC), summing to 68 s.", "Our DFT code, r²SCAN relaxation (10 atoms, 196 k-points, 5 steps): 30 s on 4 vCPUs (AMD EPYC).", "Our DFT code, r²SCAN single point with band energies (10 atoms, 256 k-points, bands at 115 k-points): 17 s on 16 vCPUs (AMD EPYC).", "Our DFT code, r²SCAN single point with density of states (10 atoms, 147 k-points, 1,176-point k-mesh for the density of states): 30 s on 4 vCPUs (Intel Xeon).", "Our DFT code, r²SCAN+SOC single point with density of states (10 atoms, 147 k-points, 1,176-point k-mesh for the density of states): 45 s on 16 vCPUs (AMD EPYC).", "Together these used 49 vCPU-minutes."]}}